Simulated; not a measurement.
{"formula": "TiO2", "space_group": "P4_2/mnm", "property": "point defect", "of": {"defect": "Ag on Ti's site"}, "method": {"name": "r²SCAN supercell at one k-point, searched from several starting structures in PBEsol, corrected for its size, and set against HSE06's band edges, with the energies of the states that are stable or nearly so from a larger supercell of 192 atoms", "program": "VASP 6.6.1, with our DFT code for the band edges and the permittivity, and pydefect 0.10.1 for the correction", "known_error": "Twenty-nine levels of Ti to Cu, nearly all in tetrahedral semiconductors, were 0.2 eV from measured ones on average, but both in gaps of over 3.5 eV were 0.8 too high; formation energies were 0.5 eV off for Schottky and Frenkel pairs, nearly all in halides, and a like calculation of neutral oxygen vacancies was 0.8 eV off; those tests had no larger supercell and no 4d or 5d guest."}, "notes": ["Charges from +1 to −3 were calculated, in a supercell of 78 atoms whose images lie 9.7 Å apart. There, at one mean-value k-point, away from Γ, VASP relaxed 22 defect structures with PBEsol, and then, with r²SCAN, the best at each charge that the defect held. A relaxation stops, often at its first step in the second functional, once it is predicted to gain under 4 meV more in the first or 8 meV in the second, and that gain is counted. One that runs out of steps may have up to 50 meV left. The size correction (after Kumagai and Oba) uses a static permittivity of over 200.", "Each charge's spin was chosen at a k-point that splits degenerate levels, and in PBEsol unless another came close there, so a higher one may be the true one. Only the nearest neighbours are listed, so longer bonds may be left out. In such a compound of Ti, HSE06's gap may be too wide as well as too narrow, and the levels' depths err with it. The edges' error also passes into the formation energies of charged states, and of those with a shallow or localised carrier.", "The remaining notes are on the crystal's structure and ground state.", "A real form can lie above another if it is made at high pressure or temperature. DFT can also misrank two forms, as r²SCAN puts rutile above anatase, and hcp Co above bcc.", "The gap in r²SCAN is typically 20 to 30% too narrow, by our tests."], "caution": "Some of these results are doubtful; see the notes after them.", "values": {"host_band_gap_eV": 3.38, "stable_charges": null, "transition_levels": [{"charges": "+1/0", "above_valence_band_eV": null, "below_conduction_band_eV": null}, {"charges": "0/-1", "above_valence_band_eV": null, "below_conduction_band_eV": null}, {"charges": "-1/-2", "above_valence_band_eV": null, "below_conduction_band_eV": null}, {"charges": "-2/-3", "above_valence_band_eV": 1.86, "below_conduction_band_eV": 1.53}], "formation_energy_with_fermi_level_at_valence_band_top_eV": {"+1": null, "0": null, "-1": 4.64, "-2": 6.08, "-3": 7.94}, "formation_energy_with_fermi_level_in_mid_gap_eV": 2.7, "growth_for_these_energies": {"favours_the_defect": "most", "chemical_potentials_from_elements_at_0_K_eV": {"Ag": 0.0, "Ti": -7.74}, "in_equilibrium_with": ["elemental Ag", "O₂ gas at 1000 K and 1 bar"]}, "unpaired_electrons": {"+1": 0, "0": 1, "-1": null, "-2": 1, "-3": 0}, "capture_of_a_carrier": {"charge_before": -3, "captures": "hole", "zero_phonon_line_eV": 1.86, "relaxation_energy_eV": 0.63, "mean_phonon_energy_meV": 75, "huang_rhys_factor": 8.5, "classical_barrier_to_nonradiative_capture_eV": 0.59, "emission_peak_if_radiative_eV": 1.22, "emission_width_at_300_K_eV": 0.54}}, "structure": {"cell": {"a": 4.597, "c": 2.954}, "sites": [["Ti", "2a", 0, 0, 0], ["O", "4f", 0.3046, 0.3046, 0]], "relaxed_in": "r²SCAN", "starting_structure": "a measured one from the Crystallography Open Database"}, "ground_state": {"method": "r²SCAN", "program": "our DFT code", "energy_above_hull_meV_per_atom": 14, "magnetic_order": "none"}, "notes_on_the_results": {"notes": ["Aligned by the mean electrostatic potential, HSE06's valence-band top lies 0.62 eV below r²SCAN's, and its conduction-band bottom 0.57 eV above r²SCAN's, whose gap is 2.19 eV with the supercell's settings. Unless it is said below, a deep level stays put while those edges move, so its depth changes by that edge's shift.", "With r²SCAN, VASP also relaxed the states that are stable or nearly so in a larger supercell, of 192 atoms whose images lie 13.0 Å apart, and corrected them likewise. That changed their energies by 0.00 eV at +1, −0.03 eV at 0, +0.01 eV at −1, +0.07 eV at −2 and +0.16 eV at −3. The results include those changes, while the structures, the relaxation that follows a capture and any other state's energy are the first cell's. Counting from the valence-band top, the first cell alone gave (+1/0) at 0.82 eV; (0/−1) at 0.94 eV; (−1/−2) at 1.38 eV; (−2/−3) at 1.76 eV. Not all of that is settled.", "At a charge of −3, it has 6 O at 2.14 to 2.26 Å, where Ti had 6 O at 1.95 to 1.98 Å. At a charge of −2, with one unpaired electron and 48% of the atoms' spin on one Ag, it has 6 O at 2.11 to 2.28 Å, where Ti had 6 O at 1.95 to 1.98 Å. At a charge of −1, with two unpaired electrons and 40% of the atoms' spin on one Ag, it has 6 O at 2.06 to 2.13 Å, where Ti had 6 O at 1.95 to 1.98 Å. At a charge of 0, with one unpaired electron and 69% of the atoms' spin on one Ag and two O, it has 6 O at 2.02 to 2.08 Å, where Ti had 6 O at 1.95 to 1.98 Å. At a charge of +1, it has 6 O at 2.00 Å, where Ti had 6 O at 1.95 to 1.98 Å.", "At a charge of −3 the defect can capture a hole from the valence-band top, which frees 1.86 eV. The atoms then move, by 1.2 amu^½ Å in mass-weighted distance, and give 0.63 eV to phonons, so the emission peaks at 1.22 eV. Of that relaxation, 0.25 eV is the correction for the cell's size, mostly for the ions' polarisation beyond it. The motion and its forces are only those within the cell. By the forces that set off that motion, the phonons' mean energy is 75 meV, and so the Huang–Rhys factor is 8.5. That makes the band 0.51 eV wide at half its height in the cold, and 0.54 eV at 300 K. The two states' parabolas cross 0.59 eV up, which is the classical barrier to capture without light. Any error in HSE06's gap passes into these energies. Stiff modes rule the phonons' mean energy, so the Huang–Rhys factor is a lower bound. This isn't the light of a transition within Ag's own d or f shells, which wasn't calculated. In our tests in GaN, this method's emission peaks were 0.15 to 0.9 eV too low.", "Where Ag has a partly filled d or f shell, its levels are less sure, since r²SCAN misplaces such a shell. The spin isn't settled, since in the first supercell, with no unpaired electrons the charge of −1 lies only about 0.10 eV higher than with two.", "This method gives each carrier all of its band edge's move from r²SCAN to HSE06, or none of it, though a carrier may really take a part. Carriers that several atoms near the defect share, or that spread widely only in the larger supercell, are given none, which may leave the calculated state too low at a charge of +1, 0 and −1. So the energy at a charge of +1 or 0 turns on that, and isn't settled. That leaves the list of stable charges and the levels (+1/0), (0/−1) and (−1/−2) unsettled.", "These numbers aren't settled, and are only for information. The charges that came out stable are +1, 0, −1, −2 and −3. With the Fermi level at the valence-band top, the formation energy came out at 2.88 eV at a charge of +1 and 3.66 eV at 0. Counted from the valence-band top, the runs put the level (+1/0) at 0.78 eV, the level (0/−1) at 0.98 eV and the level (−1/−2) at 1.44 eV.", "O₂ is taken as no richer than at 1000 K and 1 bar, and all else is at 0 K. With the Fermi level less than 0.74 eV below the conduction-band bottom its energy is below zero, so it would form until it had pushed the Fermi level back.", "The remaining notes are on the crystal's structure and ground state.", "The crystal lies 14 meV per atom above another structure of this formula, a measured one (COD 7206075) in space group I4_1/amd."]}, "run_times": {"this_property": ["Our DFT code, r²SCAN single point (6 atoms, 144 k-points): 5 s on 4 vCPUs (AMD EPYC).", "Our DFT code, HSE06 single point with band energies (6 atoms, 200 k-points, bands at 3 k-points): 17 s on 16 vCPUs (AMD EPYC).", "Our DFT code, r²SCAN single point with band energies (6 atoms, 490 k-points, bands at 4 k-points): 9 s on 4 vCPUs (Intel Xeon).", "Our DFT code, r²SCAN DFPT Γ-point phonons, permittivity and Born charges with their ground state (6 atoms, 216 k-points, further k-points of its own for the field's response): 23 s on 4 vCPUs (AMD EPYC).", "Our DFT code, r²SCAN DFPT Γ-point phonons with their ground state (6 atoms, 882 k-points): 14 s on 16 vCPUs (AMD EPYC).", "pydefect, finite-size charge corrections, 31 runs: 2 to 3 s each on 4 vCPUs, summing to 73 s.", "Its runs, timed or not, include those on the perfect crystal, and any on an element, but not those behind its hull of competing phases."]}}